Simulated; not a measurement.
{"formula": "La3FeZn", "space_group": "C2/m", "property": "magnetic ground state among collinear orders", "method": {"name": "r²SCAN", "program": "dft", "known_error": "On metals of V to Ni other than oxides and halides in our tests, it told rightly whether a magnet has a net moment or is an antiferromagnet in 82 of 96, made strong magnets' net moments 14% too large on average, and gave moments to 13 of 22 that have no magnetic order. Its competing phases and elements may have used any of our builds. Put on one zero, their energies agreed within 0.13 meV per atom in nine of ten, but about one magnetic run in fifty ended in another state."}, "notes": ["The moments are spins alone, and a site's is that within a sphere whose radius is about 0.4 of its atom's shortest bond.", "A label such as La1 counts that element's sites, in the structure's order.", "r²SCAN puts the magnetic metals Cr, Fe and Co too low in energy beside many of their compounds, so one that has been made can seem unstable, most of all where that element is among its competing phases.", "Plain r²SCAN's moments in the antiferromagnetic metals that we tested were about right where the measured ones are large, but 1 to 2 μB too high where those are about 2 μB or less. Plain r²SCAN also gives moments, small or large, to many metals that have no magnetic order."], "caution": "Some of these results are doubtful; see the notes after them.", "structure": {"cell": {"a": 16.718, "b": 3.767, "c": 9.015, "beta": 88.45}, "sites": [["La", "4i", 0.0509, 0, 0.3038], ["La", "4i", 0.24, 0, 0.6913], ["La", "4i", 0.4018, 0, 0.0596], ["Fe", "4i", 0.219, 0, 0.0599], ["Zn", "4i", 0.4029, 0, 0.4293]], "relaxed_in": "r²SCAN", "starting_structure": "a calculated one from the Alexandria database"}, "values": {"magnetic_order": "antiferromagnetic", "kind_of_order_is_decided_in_this_method": false, "net_moment_μB_per_formula_unit": 0.0, "site_moments_μB": {"La1": [0.03, -0.03], "La2": [0.19, -0.19, 0.14, -0.14], "La3": [0.1, -0.1], "Fe": [2.57, -2.57], "Zn": [0.03, -0.03]}, "list_of_orders": [{"order": "the ground state's order (spins opposed in none of the Fe–Fe pairs at 2.40 Å, none at 7.40 Å and half at 8.26 Å)", "energy_meV_per_magnetic_atom": -15.5}, {"order": "parallel spins", "energy_meV_per_magnetic_atom": 0}, {"order": "spins opposed in none of the Fe–Fe pairs at 2.40 Å, none at 7.40 Å and all at 8.26 Å", "energy_meV_per_magnetic_atom": 5.2}, {"order": "spins opposed in none of the Fe–Fe pairs at 2.40 Å, all at 7.40 Å and none at 8.26 Å", "energy_meV_per_magnetic_atom": 24}, {"order": "spins opposed in all of the Fe–Fe pairs at 2.40 Å, none at 7.40 Å and all at 8.26 Å", "energy_meV_per_magnetic_atom": 336}]}, "ground_state": {"method": "r²SCAN", "program": "dft", "energy_above_hull_meV_per_atom": 126}, "notes_on_the_results": {"notes": ["By their coarse meshes of k-points, the list's energies can be several meV off.", "The magnetic order is undecided, since the lowest states are too close to rank with confidence. One of them has a net moment of 2.1 μB per formula unit, and the values are for another. Spins are parallel out to 7.53 Å, and opposed in half of the Fe–Fe pairs at 8.25 Å and in none at 8.33 Å.", "This is the lowest state found from 12 collinear starts. The list's distances and energies, per Fe, are from rougher runs with fewer k-points, on the structure relaxed from parallel spins. With the two compared states relaxed and with the full k-points, this state lies 1.5 meV per Fe below parallel spins. The list leaves out further states, from +33 up.", "In its magnetic order, a distortion shifts atoms by up to 0.04 Å, which is averaged out in the structure that is given."]}}